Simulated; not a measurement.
{"formula": "VGa2Al8", "space_group": "C2/m", "property": "magnetic ground state among collinear orders", "method": {"name": "r²SCAN", "program": "dft", "known_error": "On metals of V to Ni other than oxides and halides in our tests, it told rightly whether a magnet has a net moment or is an antiferromagnet in 82 of 96, made strong magnets' net moments 14% too large on average, and gave moments to 13 of 22 that have no magnetic order. Its competing phases and elements may have used any of our builds. Put on one zero, their energies agreed within 0.13 meV per atom in nine of ten, but about one magnetic run in fifty ended in another state."}, "notes": ["The moments are spins alone, and a site's is that within a sphere whose radius is about 0.4 of its atom's shortest bond.", "Plain r²SCAN's moments in the antiferromagnetic metals that we tested were about right where the measured ones are large, but 1 to 2 μB too high where those are about 2 μB or less. Plain r²SCAN also gives moments, small or large, to many metals that have no magnetic order."], "caution": "Some of these results are doubtful; see the notes after them.", "structure": {"cell": {"a": 14.289, "b": 3.868, "c": 6.425, "beta": 103.03}, "sites": [["V", "2a", 0, 0, 0], ["Ga", "4i", 0.2833, 0, 0.384], ["Al", "4i", 0.0903, 0, 0.4278], ["Al", "4i", 0.1782, 0, 0.895], ["Al", "4i", 0.3654, 0, 0.8389], ["Al", "4i", 0.4584, 0, 0.2753]], "relaxed_in": "r²SCAN", "starting_structure": "a calculated one from the Alexandria database"}, "values": {"magnetic_order": "antiferromagnetic", "kind_of_order_is_decided_in_this_method": true, "net_moment_μB_per_formula_unit": 0.0, "site_moments_μB": {"V": [1.29, -1.29]}, "list_of_orders": [{"order": "the ground state's order (spins opposed in all of the V–V pairs at 3.83 Å, none at 6.47 Å and half at 7.39 Å)", "energy_meV_per_magnetic_atom": -21}, {"order": "parallel spins (0.7 μB on V)", "energy_meV_per_magnetic_atom": 0}, {"order": "spins opposed in none of the V–V pairs at 3.83 Å, none at 6.47 Å and all at 7.39 Å (0.8 μB on V)", "energy_meV_per_magnetic_atom": 3.0}, {"order": "spins opposed in all of the V–V pairs at 3.83 Å, all at 6.47 Å and half at 7.39 Å (0.7 μB on V)", "energy_meV_per_magnetic_atom": 12.4}]}, "ground_state": {"method": "r²SCAN", "program": "dft", "energy_above_hull_meV_per_atom": 68}, "notes_on_the_results": {"notes": ["By their coarse meshes of k-points, the list's energies can be several meV off.", "Spins are opposed in all of the V–V pairs at 3.87 Å. The spins form alternating (110) layers, 3.7 Å apart.", "This is the lowest state found from eight collinear starts. The list's distances and energies, per V, are from rougher runs with fewer k-points, on the structure relaxed from parallel spins. With the two compared states relaxed and with the full k-points, this state lies 29 meV per V below parallel spins. The list leaves out the state without moments, which lies at +27."]}}